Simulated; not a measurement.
{"formula": "Tb3Ru4Si12", "space_group": "Cmce", "property": "electric field gradients and quadrupole couplings", "method": {"name": "r²SCAN", "program": "our DFT code", "known_error": "In our tests on 74 crystals, 83 quadrupole couplings of various elements lay typically 10% from the measured ones, and within 25% four times in five, though small ones can be far off."}, "notes": ["The gradients are for atoms at rest. Vzz is the tensor's principal value of largest size. A coupling is the size of eQVzz/h, for the isotope's tabulated quadrupole moment Q (Stone, IAEA, INDC(NDS)-0833, 2021). A site's number counts its element's sites in the structure's order.", "In our tests on five metals of lanthanides with 4f in the core, each relaxed in both codes, our DFT code's and VASP's gradients at atoms other than the lanthanide and Pt differed by up to a quarter, and small ones and their asymmetries by more.", "Any hyperfine field from the 4f moments of Tb is left out.", "The remaining notes are on the crystal's structure and ground state.", "Tb is calculated as trivalent, with its 4f electrons held in the core, so their moment and levels are left out. Its PAW file is pslibrary's, regenerated with an added f projector that was set by agreement with VASP."], "caution": "Some of these results are doubtful; see the notes after them.", "structure": {"cell": {"a": 18.461, "b": 8.114, "c": 8.118}, "sites": [["Tb", "4a", 0, 0, 0], ["Tb", "8e", 0.25, 0.2468, 0.25], ["Ru", "8d", 0.1688, 0, 0], ["Ru", "8f", 0, 0.1269, 0.6271], ["Si", "8d", 0.2945, 0, 0], ["Si", "8f", 0, 0.166, 0.3342], ["Si", "16g", 0.1171, 0.0043, 0.7271], ["Si", "16g", 0.1171, 0.2272, 0.5054]], "relaxed_in": "r²SCAN", "starting_structure": "a calculated one from the Materials Project"}, "values": {"sites": {"Tb1": {"Vzz_1e21_V_per_m2": null}, "Tb2": {"Vzz_1e21_V_per_m2": null}, "Ru1": {"Vzz_1e21_V_per_m2": -4.11, "asymmetry": 0.27, "Vzz_axis": "along a (towards a neighbouring Si)", "isotope": "101Ru", "quadrupole_coupling_size_MHz": 45.7, "highest_NQR_line_MHz": 13.5}, "Ru2": {"Vzz_1e21_V_per_m2": 4.22, "asymmetry": 0.79, "Vzz_axis": "at 90° to its shortest bond (to Si)", "isotope": "101Ru", "quadrupole_coupling_size_MHz": 46.9, "highest_NQR_line_MHz": 12.8}, "Si1": {"Vzz_1e21_V_per_m2": -2.55, "asymmetry": 0.75}, "Si2": {"Vzz_1e21_V_per_m2": -6.68, "asymmetry": 0.7}, "Si3": {"Vzz_1e21_V_per_m2": -4.05, "asymmetry": 0.56}, "Si4": {"Vzz_1e21_V_per_m2": -4.1, "asymmetry": 0.57}}}, "ground_state": {"method": "r²SCAN", "program": "our DFT code", "energy_above_hull_meV_per_atom": 3, "magnetic_order_without_4f_moments": "none"}, "notes_on_the_results": {"notes": ["In 10²¹ V/m², Vzz comes out as −5.36 (asymmetry 0.02) at Tb1 and +8.24 (asymmetry 0.09) at Tb2. That isn't given as a value, since the 4f electrons are frozen as a round shell, which leaves out their own gradient.", "By Löwdin's projections, Ru1's d orbitals hold 7.61 electrons, and dxy + dx²−y² − (dxz + dyz)/2 − dz² is −0.11, with z along the axis of Vzz; Ru2's d orbitals hold 7.60 electrons, and dxy + dx²−y² − (dxz + dyz)/2 − dz² is +0.08, with z along the axis of Vzz. These counts move charge from anions to cations, so they compare only between sites with like neighbours, and to about 0.03 electron. A positive imbalance makes Vzz more positive, but uneven p orbitals, which aren't counted, often outweigh it.", "At Si1, Si2, Si3 and Si4, a coarser mesh of k-points may change the gradient by up to a quarter, or by 0.04 × 10²¹ V/m² where it is small."]}, "run_times": {"this_property": ["Our DFT code, r²SCAN single point with electric field gradients, 2 runs (38 atoms): 26 s (90 k-points) and 34 s (200 k-points) on 16 vCPUs (AMD EPYC).", "Our DFT code, r²SCAN single point (38 atoms, 144 k-points): 50 s on 16 vCPUs (AMD EPYC).", "Together these used 29 vCPU-minutes."]}}